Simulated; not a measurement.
{"formula": "NbS3", "space_group": "P2_1/m", "property": "electric field gradients and quadrupole couplings", "method": {"name": "r²SCAN+rVV10", "program": "dft", "known_error": "In our tests on 74 crystals, 83 quadrupole couplings of various elements lay typically 10% from the measured ones, and within 25% four times in five, though small ones can be far off."}, "notes": ["The gradients are for atoms at rest. Vzz is the tensor's principal value of largest size. A coupling is the size of eQVzz/h, for the isotope's tabulated quadrupole moment Q (Stone, IAEA, INDC(NDS)-0833, 2021). A site's number counts its element's sites in the structure's order.", "The remaining notes are on the crystal's structure and ground state.", "A crystal with this formula and space group has been made, but this one began from another, predicted structure, and needn't have the same arrangement of atoms."], "caution": "Some of these results are doubtful; see the notes after them.", "values": {"sites": {"Nb": {"Vzz_1e21_V_per_m2": 4.53, "asymmetry": 0.15, "Vzz_axis": "along a", "isotope": "93Nb", "quadrupole_coupling_size_MHz": 35.1, "highest_NQR_line_MHz": 5.84}, "S1": {"Vzz_1e21_V_per_m2": 13.7, "asymmetry": 0.25, "isotope": "33S", "quadrupole_coupling_size_MHz": 22.9, "highest_NQR_line_MHz": 11.6}, "S2": {"Vzz_1e21_V_per_m2": 13.7, "asymmetry": 0.26, "isotope": "33S", "quadrupole_coupling_size_MHz": 23.0, "highest_NQR_line_MHz": 11.6}, "S3": {"Vzz_1e21_V_per_m2": 2.25, "asymmetry": 0.78, "isotope": "33S", "quadrupole_coupling_size_MHz": 3.77, "highest_NQR_line_MHz": 2.07}}}, "structure": {"cell": {"a": 4.901, "b": 3.35, "c": 8.937, "beta": 97.89}, "sites": [["Nb", "2e", 0.2085, 0.25, 0.3354], ["S", "2e", 0.0709, 0.25, 0.8287], ["S", "2e", 0.5957, 0.25, 0.8299], ["S", "2e", 0.7378, 0.25, 0.451]], "relaxed_in": "r²SCAN+rVV10", "starting_structure": "a calculated one from the Alexandria database"}, "ground_state": {"method": "r²SCAN+rVV10", "program": "dft", "energy_above_hull_meV_per_atom": 49, "magnetic_order": "none"}, "notes_on_the_results": {"notes": ["By Löwdin's projections, Nb's d orbitals hold 3.93 electrons, and dxy + dx²−y² − (dxz + dyz)/2 − dz² is +0.11, with z along the axis of Vzz. These counts move charge from anions to cations, so they compare only between sites with like neighbours, and to about 0.03 electron. A positive imbalance makes Vzz more positive, but uneven p orbitals, which aren't counted, often outweigh it.", "At S1, S2 and S3, a coarser mesh of k-points may change the gradient by up to a quarter, or by 0.04 × 10²¹ V/m² where it is small.", "The remaining notes are on the crystal's structure and ground state.", "The crystal lies 49 meV per atom above another structure of this formula, one from the Materials Project in space group P2_1/m too but with its atoms arranged differently."]}, "run_times": {"this_property": ["r²SCAN+rVV10 single point with electric field gradients, 2 runs (8 atoms): 11 s (1,300 k-points) and 18 s (2,730 k-points) on 16 vCPUs (AMD EPYC).", "r²SCAN+rVV10 single point (8 atoms, 648 k-points): 9 s on 16 vCPUs (AMD EPYC).", "Together these used 10 vCPU-minutes."]}}